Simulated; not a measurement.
{"formula": "CaLaCuTe3", "space_group": "Cmcm", "property": "band gap", "method": {"name": "HSE06, without phonons or spin–orbit coupling, but for the values that name the coupling", "program": "dft", "known_error": "In our tests on 80 compounds of Cu or Ag, HSE06 missed the measured gap by 0.35 eV on average, and was usually too narrow."}, "notes": ["HSE06's band edges were sought on its k-mesh, at points where the ground state's bands lie at or near their edges, and where its own levels pointed to a narrower gap. So a place that symmetry doesn't fix is usually taken from those bands, and is only rough.", "The change that spin–orbit coupling makes to the gap is from HSE06 made self-consistent with it.", "Coordinates of k are in the reciprocal axes of the conventional cell."], "structure": {"cell": {"a": 4.329, "b": 14.123, "c": 11.857}, "sites": [["Ca", "4c", 0, 0.243, 0.25], ["La", "4a", 0, 0, 0], ["Cu", "4c", 0, 0.5274, 0.25], ["Te", "4c", 0, 0.9144, 0.25], ["Te", "8f", 0, 0.3509, 0.5824]], "relaxed_in": "r²SCAN+rVV10", "starting_structure": "a calculated one from the Open Quantum Materials Database"}, "values": {"band_gap_eV": 1.26, "gap_type": "indirect", "valence_top_at": "Γ", "conduction_bottom_at": "zone-boundary point k = (0, 1, 0)", "least_direct_gap_eV": 1.59, "least_direct_gap_at": "near k = (0, 0.67, 0)", "band_gap_with_spin_orbit_eV": 1.06, "least_direct_gap_with_spin_orbit_eV": 1.4}, "ground_state": {"method": "r²SCAN+rVV10", "program": "dft", "energy_above_hull_meV_per_atom": 75, "band_gap_eV": 0.97, "band_gap_with_spin_orbit_eV": 0.82, "magnetic_order": "none"}, "run_times": {"this_property": ["HSE06 single point with band energies (12 atoms, 81 k-points, bands at 6 k-points): 49 s on 32 vCPUs (Intel Xeon).", "HSE06 single point with band energies (12 atoms, 12 k-points, bands at 1 k-point): 9 s on 16 vCPUs (AMD EPYC).", "HSE06+SOC single point with band energies (12 atoms, 12 k-points, bands at 1 k-point): 77 s on 32 vCPUs (Intel Xeon).", "Together these used 70 vCPU-minutes."]}}